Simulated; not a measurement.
{"formula": "Ba2GdCu3O7", "space_group": "Pmmm", "property": "relaxed structure and formation energy", "method": {"name": "r²SCAN", "program": "dft", "known_error": "On oxides and halides in our tests, it missed measured formation enthalpies by 0.07 eV per atom and volumes by 1% on average. Its competing phases and elements may have used any of our builds. Put on one zero, their energies agreed within 0.13 meV per atom in nine of ten, but about one magnetic run in fifty ended in another state."}, "notes": ["A learned potential took the relaxation's first steps, and DFT finished it. No distortion of lower symmetry was looked for, except any that an order of spins or orbitals brings, so the crystal may be unstable against one.", "The hull is built from a list of measured and predicted phases of these elements, in the same method. Most of those were relaxed by a learned potential and then loosely by DFT, which in a few left the potential's cell as it was.", "In our tests the cohesive energies of 22 transition metals missed by 0.4 eV per atom on average, and a compound carries its elements' errors in proportion.", "The states at the Fermi level are averaged over about 0.1 eV.", "A label such as Cu1 counts that element's sites, in the structure's order.", "The formation energy is relative to bcc Ba, ferromagnetic hcp Gd, fcc Cu and O₂ molecules.", "Our list of phases has no other structure of this formula, so none was compared.", "Without a U, r²SCAN can turn an insulating oxide or halide with moments into a metal.", "r²SCAN can give a metal moments that are too large, or that the real one lacks, and can choose the wrong order."], "structure": {"cell": {"a": 3.838, "b": 3.88, "c": 11.662}, "sites": [["Ba", "2q", 0, 0, 0.3187], ["Gd", "1a", 0, 0, 0], ["Cu", "1h", 0.5, 0.5, 0.5], ["Cu", "2t", 0.5, 0.5, 0.1479], ["O", "1d", 0.5, 0, 0.5], ["O", "2r", 0, 0.5, 0.1254], ["O", "2s", 0.5, 0, 0.1253], ["O", "2t", 0.5, 0.5, 0.3416]], "relaxed_in": "r²SCAN", "before_relaxation": {"source": "a calculated one from the Materials Project", "space_group": "Pmmm", "cell": {"a": 3.866, "b": 3.93, "c": 11.838}, "sites": [["Ba", "2q", 0, 0, 0.3193], ["Gd", "1a", 0, 0, 0], ["Cu", "1h", 0.5, 0.5, 0.5], ["Cu", "2t", 0.5, 0.5, 0.1484], ["O", "1d", 0.5, 0, 0.5], ["O", "2r", 0, 0.5, 0.1241], ["O", "2s", 0.5, 0, 0.1235], ["O", "2t", 0.5, 0.5, 0.341]]}}, "values": {"formation_energy_eV_per_atom": -2.033, "energy_above_hull_meV_per_atom": 6, "cohesive_energy_eV_per_atom": 5.08, "band_gap_eV": 0.0, "states_at_fermi_level_per_eV_per_atom": 0.2, "unenhanced_sommerfeld_coefficient_mJ_per_K2_per_mol_of_atoms": 0.48, "density_g_per_cm3": 7.02, "volume_Å3_per_atom": 13.36, "magnetic_order": "antiferromagnetic", "kind_of_order_is_decided_in_this_method": true, "net_moment_μB_per_formula_unit": 0.0, "dimensions_of_bonding": 3, "is_polar": false, "nearest_neighbours_Å": {"Cu–O": 1.85, "Gd–O": 2.41, "Ba–O": 2.74}, "neighbours": {"Ba": "10 O at 2.74 to 2.97 Å", "Gd": "8 O (4 at 2.41 and 4 at 2.43 Å) [GdO₈ cube]", "Cu1": "4 O (2 at 1.85 and 2 at 1.94 Å) [CuO₄ square]", "Cu2": "5 O (2 at 1.94, 2 at 1.96 and 1 at 2.26 Å) [CuO₅ square pyramid]", "O1": "2 Cu at 1.94 Å (180° apart) and 4 Ba at 2.86 Å", "O2 and O3": "2 Cu at 1.94 to 1.96 Å (164 to 165° apart), 2 Gd at 2.41 to 2.43 Å and 2 Ba at 2.96 to 2.97 Å", "O4": "2 Cu at 1.85 and 2.26 Å (180° apart) and 4 Ba at 2.74 Å"}, "shortest_distances_of_other_pairs_Å": {"Gd–Cu": 3.23, "Ba–Cu": 3.38, "Cu–Cu": 3.45, "Ba–Gd": 3.72, "Ba–Ba": 3.84, "Gd–Gd": 3.84}, "lowest_mixture_of_other_formulas": [{"formula": "Ba2GdCu4O8", "space_group": "Cmmm", "share_of_atoms": 0.513, "formation_energy_eV_per_atom": -1.879, "structure_is_from": "the Materials Project"}, {"formula": "Ba2Cu3O6", "space_group": "P2/m", "share_of_atoms": 0.188, "formation_energy_eV_per_atom": -1.609, "structure_is_from": "Alexandria"}, {"formula": "BaGd2CuO5", "space_group": "Pnma", "share_of_atoms": 0.154, "formation_energy_eV_per_atom": -2.91, "structure_is_from": "the Materials Project"}, {"formula": "Ba4GdCu3O9", "space_group": "Pm-3n", "share_of_atoms": 0.145, "formation_energy_eV_per_atom": -2.242, "structure_is_from": "the Materials Project"}], "energy_above_that_mixture_meV_per_atom": 6}, "notes_on_the_results": {"notes": ["Through its 10 O, Ba shares faces with 4 Ba, 1 Gd and 4 Cu, edges with 1 Ba and 4 Cu, and corners with 6 Ba and 4 Gd. Through its 8 O, Gd shares faces with 2 Ba, edges with 4 Gd and 8 Cu, and corners with 8 Ba. Through its 4 O, Cu1 shares edges with 8 Ba, and corners with 4 Cu (Cu–O–Cu 180°). Through its 5 O, Cu2 shares faces with 4 Ba, edges with 4 Gd, and corners with 5 Cu (Cu–O–Cu 164 to 180°).", "The relaxed crystal is itself among the listed phases, one from the Materials Project, and the Materials Project or the COD lists a sample in its space group."]}, "run_times": {"relaxation_and_ground_state": ["r²SCAN single point (13 atoms, 50 k-points, spin-polarised): 51 s on 4 vCPUs (AMD EPYC).", "r²SCAN relaxation, 2 runs (spin-polarised, 5 steps): 19 s (13 atoms, 240 k-points) and 52 s (26 atoms, 135 k-points) on 16 vCPUs (AMD EPYC).", "r²SCAN single point, 5 runs (13 atoms, 144 k-points, spin-polarised, light settings): 20 to 31 s each on 4 vCPUs (AMD EPYC), summing to 1.9 min.", "r²SCAN single point, 9 runs (spin-polarised): from 16 s (26 atoms, 72 k-points, light settings) to 61 s (26 atoms, 243 k-points) on 16 vCPUs (AMD EPYC), summing to 4.2 min.", "r²SCAN single point with band energies (26 atoms, 243 k-points, bands at 110 k-points, spin-polarised): 2.3 min on 16 vCPUs (AMD EPYC).", "Together these used 2.2 vCPU-hours."]}}